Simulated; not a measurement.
{"property": "XPS core-level shifts at a defect", "host": "bixbyite Y₂O₃", "formula": "Y2O3", "space_group": "Ia-3", "defect": "Al on a site of Y next to a vacancy of O", "symbol": "Al_Y–v_O(0)", "charge": 0, "series": ["Core-level shifts of Al in bixbyite Y₂O₃", "Core-level shifts of the host's atoms around a guest on a site of Y next to a vacancy of O in bixbyite Y₂O₃"], "method": "Every value is calculated by DFT, and not measured, in the plane-wave PAW program VASP 6.6.1. The cell has 160 sites, on a lattice from r²SCAN in our DFT code, with one mean-value k-point, a cutoff of 410 eV and the PAW files Al_GW, O and Y_sv. The start is the lowest state of this charge in an earlier search of many sites, shapes and spins, in r²SCAN and HSE06. Its relaxation is in the meta-GGA r²SCAN, as a closed shell. That state's bonds, charges and core levels are used to choose at most three atoms, within 5.5 Å of the defect. On that structure, r²SCAN, the screened hybrid HSE06 and the GGA PBEsol give each one's binding energy as the difference of two total energies (ΔSCF), without and with a whole core hole. Its electron leaves the cell, the valence electrons relax, and the atoms and the other core electrons are held. The hole has no spin, and there is no spin–orbit coupling. Such an energy holds a constant of the PAW file, so only its shift is given, from a reference in the same supercell. Our own code aligns each cell with the perfect one by its far atoms' core levels, and takes out the potential of a charged defect's images, as Kumagai and Oba's point charges (Phys. Rev. B 89, 195205) in the crystal's calculated static permittivity. Bader charges are from critic2, with the smooth valence density summed in the whole density's basins, so they can differ from all-electron ones. The warm-ups start from neutral atoms' density, which in a charged cell draws a harmless warning from VASP's mixer (BRMIX).", "definitions": "A positive shift is to a higher binding energy. It's that between two peaks of one sample, with one Fermi level, in the limit of few defects. A defect that moves the Fermi level also moves all the peaks together, which isn't counted. A charged defect's own potential is counted, with no screening by free carriers or by a nearby defect of the other sign. The initial-state part is from the Kohn–Sham core level in the ground state, and the screening part is the rest, which is negative where the electrons screen the hole better than at the reference. The final state is the one that an SCF with a closed shell reached, and there are no satellites, widths or intensities. Few atoms lie beside a dilute defect, so a shift doesn't show that its peak could be seen. A small v is a vacancy.", "lab_check": "This method missed its lab check, whose mark was a mean miss of 25%. On 36 shifts of a host's atom with one or two known bonds changed, r²SCAN's mean miss was 0.63 eV, or 56% of the measured shifts' mean size (59% in HSE06 and 52% in PBEsol). Of the 34 that were measured at 0.3 eV or more, it gave 33 the right sign and 1 almost no shift, but it gave the smaller shift of Si–H in silicon the wrong sign. All are lines of O, C, Si, Ge or As, so no metal's line was checked, and none was measured at a lone defect in a bulk crystal. They are of the same bond at a surface, at an interface or in a film, where its strain, screening and charge differ. Our shift was too large in 13 of the 14 where our defect was charged (mostly O–H), and too small in 15 of the 22 where it was neutral. On 6 shifts between two forms of a guest, mostly in heavily doped or implanted samples, r²SCAN's mean miss was 2.55 eV (89%), with every sign right. Most of that miss is from two shifts in SiO₂ between forms of opposite charge, which it made about 2.5 times too large.", "known_error": "In our tests in r²SCAN, a cell about twice as large moved 35 shifts at 16 charged defects by a mean 0.02 eV (1.5% of their mean size) and at most 0.08, and 12 shifts at 6 neutral ones by a mean 0.04 eV (6%) and at most 0.15, at a deep defect in silicon. A cutoff of 600 eV with harder PAW files for the light elements moved 20 shifts by a mean 0.01 eV (0.7%). Like atoms' core levels in the perfect cells differ by up to 0.04 eV, and mostly by under 0.01, so a shift of under 0.1 eV means little. Searching 61 defects again, with three times the random moves, found a lower state at 7 of their 183 stable charges (4%).", "notes": ["In our tests on a few gas molecules, the frozen core of this PAW file for Al put two Al 2p shifts a mean 0.15 eV (12%) off all-electron ΔSCF's in PySCF."], "lines": [{"line": "Al 2p", "atom": "Al1", "which": "the defect's own Al", "neighbours_in_r²SCAN": "3 O at 1.84 to 1.89 Å", "Bader_charge_in_r²SCAN_e": 1.41, "against": "the line of Al_Y(0) in the same crystal", "shift_eV": {"r²SCAN": -1.08, "HSE06": -1.02, "PBEsol": -0.9}, "agreement_between_methods": "The three methods agree on the sign. They span 0.18 eV, or 18% of their mean size.", "parts_in_r²SCAN_eV": {"initial_state": -0.13, "screening": -0.95}, "alignment_and_images_included_in_r²SCAN_eV": -0.03, "reference_sites_in_r²SCAN": [{"neighbours": "4 O at 1.85 to 1.89 Å", "Bader_charge_e": 2.48}]}, {"line": "O 1s", "atom": "O3", "which": "the O whose bonds the defect changes most, or one of several such, which is on or near a site of its own, 1.8 Å from the nearest part of the defect", "neighbours_in_r²SCAN": "1 Al at 1.84 Å and 3 Y at 2.31 to 2.42 Å", "Bader_charge_in_r²SCAN_e": -1.59, "against": "the line of O in the perfect crystal", "shift_eV": {"r²SCAN": 0.17, "HSE06": 0.16, "PBEsol": 0.15}, "agreement_between_methods": "The three methods agree on the sign. They span 0.02 eV, or 13% of their mean size.", "parts_in_r²SCAN_eV": {"initial_state": 0.17, "screening": 0.0}, "alignment_and_images_included_in_r²SCAN_eV": -0.04, "reference_sites_in_r²SCAN": [{"neighbours": "4 Y at 2.25 to 2.33 Å", "Bader_charge_e": -1.47}]}, {"line": "Y 3d", "atom": "Y5", "which": "the Y whose bonds the defect changes most, or one of several such, which is on or near a site of its own, 2.3 Å from the nearest part of the defect", "neighbours_in_r²SCAN": "5 O at 2.22 to 2.30 Å", "Bader_charge_in_r²SCAN_e": 2.05, "against": "the line of Y on the same kind of site in the perfect crystal", "shift_eV": {"r²SCAN": -0.12, "HSE06": -0.12, "PBEsol": -0.07}, "shift_from_the_mean_line_of_all_its_sites_eV": {"r²SCAN": -0.14, "HSE06": -0.15, "PBEsol": -0.1}, "agreement_between_methods": "The three methods don't settle the sign, as at least one is within 0.1 eV of zero. They span 0.05 eV, or 48% of their mean size.", "parts_in_r²SCAN_eV": {"initial_state": 0.24, "screening": -0.36}, "alignment_and_images_included_in_r²SCAN_eV": -0.04, "reference_sites_in_r²SCAN": [{"share": 0.25, "neighbours": "6 O at 2.28 Å", "Bader_charge_e": 2.21, "shift_from_the_mean_eV": 0.08}, {"is_this_atom's": true, "share": 0.75, "neighbours": "6 O at 2.25 to 2.33 Å", "Bader_charge_e": 2.2, "shift_from_the_mean_eV": -0.03}]}], "structure_in_r²SCAN": {"shape": "One Al lies 0.34 Å from a 6-fold site of Y, with 3 O at 1.84 to 1.89 Å. A 4-fold site of O is empty, 2.50 Å from the Al. The site of Y that holds Al is of kind 2 of 2, which has 6 O at 2.25 to 2.33 Å in the perfect crystal.", "largest_force_eV_per_Å": 0.03, "triplet_above_the_closed_shell_at_this_structure_and_k_point_eV": 1.07, "nearest_and_most_shifted_atoms": {"columns": "atom, x, y and z (Å from the defect's middle), Bader charge (e), and initial-state shift (eV; Al 2p, O 1s and Y 3d) from its own site in the perfect crystal, or for one of the defect's own atoms from its reference", "rows": ["Al1 0.569 -0.721 -0.845 +1.41 -0.13", "O2 1.739 0.256 -1.879 -1.58 +0.17", "O3 1.732 -1.676 0.222 -1.59 +0.17", "O4 -0.326 -1.841 -2.071 -1.58 +0.17", "Y5 0.635 2.370 1.904 +2.05 +0.24", "Y6 -2.077 -0.740 1.875 +2.08 +0.04", "Y7 -2.060 1.984 -0.496 +2.10 -0.01", "O8 -1.173 1.043 -2.221 -1.45 -0.41", "O9 -0.669 3.530 0.400 -1.48 +0.11", "O10 -1.191 -2.349 0.710 -1.44 -0.41", "O11 -3.390 0.386 0.393 -1.48 +0.06", "O12 1.733 0.750 2.945 -1.48 +0.09", "O13 -1.003 3.157 3.267 -1.47 +0.02", "Y14 0.557 1.646 -3.417 +2.20 -0.12", "O15 -3.098 0.823 3.273 -1.47 -0.05", "Y16 0.548 -2.966 1.873 +2.20 -0.09", "Y17 3.181 -0.622 1.850 +2.21 +0.18", "Y18 3.196 1.973 -1.104 +2.21 +0.17", "Y19 0.613 -3.608 -3.370 +2.20 +0.24"]}, "references": {"Al_Y(0)": "One Al lies on a 6-fold site of Y, with 4 O at 1.85 to 1.89 Å. The site of Y that holds Al is of kind 2 of 2, which has 6 O at 2.25 to 2.33 Å in the perfect crystal."}, "primitive_cell_Å": ["5.3045 5.3045 5.3045", "5.3045 -5.3045 -5.3045", "-5.3045 5.3045 -5.3045"], "supercell_matrix": [[-1, 1, 0], [0, -1, 1], [1, 2, 1]], "nearest_image_Å": 15}, "run_times": ["r²SCAN relaxation in VASP, with core levels and a triplet's single point, 2 runs (159 to 160 atoms): 891 to 1,263 s each on 16 vCPUs (AMD EPYC, Intel Xeon).", "r²SCAN relaxation of the perfect cell in VASP, with core levels and Bader charges (160 atoms): 566 s on 16 vCPUs (AMD EPYC).", "r²SCAN single point in VASP, and its Bader charges in critic2, 3 runs (159 to 160 atoms): 408 to 779 s each on 16 vCPUs (AMD EPYC, Intel Xeon).", "r²SCAN single points without a core hole and with each, in VASP, from a semilocal warm-up, 4 runs (159 to 160 atoms): 532 to 3,636 s each on 16 vCPUs (AMD EPYC, Intel Xeon).", "HSE06 single point without a core hole, in VASP, from a semilocal warm-up, 3 runs (159 to 160 atoms): 2,434 to 4,765 s each on 16 vCPUs (AMD EPYC).", "HSE06 single point with a core hole, in VASP, from a semilocal warm-up, 7 runs (159 to 160 atoms): 2,608 to 5,719 s each on 16 vCPUs (AMD EPYC, Intel Xeon).", "PBEsol single points without a core hole and with each, in VASP, from a semilocal warm-up, 4 runs (159 to 160 atoms): 437 to 1,605 s each on 16 vCPUs (AMD EPYC, Intel Xeon).", "PBEsol single point without a core hole, in VASP, from a semilocal warm-up (160 atoms): 256 s on 16 vCPUs (AMD EPYC)."]}